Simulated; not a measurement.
{"material": "amorphous Si₇₀La₃₀ oxide", "family": "silicate, aluminate and oxynitride glasses", "design": {"Al": 0, "Mg": 0, "Sr": 0, "La": 30, "Y": 0, "Sc": 0, "Ta": 0, "Ti": 0, "nitrogen": 0}, "nominal_atomic_percent": {"Si": 24.56, "La": 10.53, "O": 64.91}, "method": "A learned potential (a NEP fitted to r²SCAN) cooled 16 melts of about 399 atoms from 3900 K at 7 K/ps in LAMMPS. Anions were kept from pairing in the melts, and any percentage of N in the name is of the anions. The densities and neighbours are the potential's, at 300 K, over the 16 that stayed amorphous. The mean coordination counts the anions around a cation, which lie within 3.2 Å of La and 2.1 Å of Si. The neighbours are counted in the same way. The rest are means over small cells, which the potential quenched faster. r²SCAN in the DFT code relaxed the atoms without spin, in a cell whose volume the potential had set, and HSE06 was run on the result. A gap lies between a cell's highest filled and lowest empty levels at Γ, so tail and defect states count. The formation energy is from the elements' crystals and O₂ and N₂ molecules, with no correction. The quench is many orders of magnitude faster than any real melt's, and the glass has no hydrogen or pores, so a deposited film may be denser or lighter. This composition may crystallise or unmix when it is really melted.", "check_against_measurements": {"summary": "This method's density was compared with 56 measurements on bulk silicate, aluminate and oxynitride glasses, of which 23 were new after the potential's last refit. It was 4% low on average and 11% low at worst, in the only glass with Ta, and a change between two glasses was off by 3.7% (root mean square). Only one glass had Ti, and every one with nitrogen also had Mg, Sr, Sc, Y or La. The number density is the same quantity over the known mean mass, so it has the same errors. No deposited film was compared, and nor was any gap, formation energy or coordination number.", "properties": {"density": {"bar": "met", "least_change_taken_as_resolved": "8%"}, "number density": {"bar": "met", "least_change_taken_as_resolved": "8%"}}}, "density_g_per_cm3": {"mean": 3.531, "standard_error": 0.014}, "atoms_per_nm3": {"mean": 66.655, "standard_error": 0.257}, "mean_coordination": {"mean": 4.871, "standard_error": 0.01}, "formation_energy_ev_per_atom": {"mean": -3.16, "standard_error": 0.006}, "r2scan_gap_ev": {"mean": 4.652, "standard_error": 0.078}, "hse06_gap_ev": {"mean": 5.968, "standard_error": 0.07}, "each_glass_density_g_per_cm3": [3.621, 3.527, 3.444, 3.504, 3.614, 3.541, 3.478, 3.578, 3.532, 3.491, 3.501, 3.553, 3.444, 3.603, 3.539, 3.532], "neighbours": {"La": {"O": {"number": 6.899, "distance_angstrom": 2.568}}, "Si": {"O": {"number": 4.003, "distance_angstrom": 1.631}}}, "small_cells": {"asked": 6, "relaxed": 6, "with_hse06": 6, "whose_relaxation_ended_early": 0, "with_crystalline_order": 0}, "run_times": ["a learned potential's quench at 7 K/ps in LAMMPS, 4 melts to a run, 4 runs (399 atoms): 3,820 to 3,888 s each on 4 vCPUs (AMD EPYC).", "a learned potential's quench of 6 small cells in LAMMPS (80 atoms): 193 s on 4 vCPUs (AMD EPYC).", "r²SCAN relaxation, 6 runs (77 to 80 atoms): 24 to 106 s each on 16 vCPUs (AMD EPYC, Intel Xeon).", "r²SCAN single point, 6 runs (77 to 80 atoms): 8 to 18 s each on 16 vCPUs (AMD EPYC, Intel Xeon).", "HSE06 single point, 6 runs (77 to 80 atoms): 41 to 171 s each on 16 vCPUs (AMD EPYC, Intel Xeon)."]}